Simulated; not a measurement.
{"material": "monolayer TiS₃ on Au(110)", "family": "contacts to monolayer semiconductors", "design": {"channel": "TiS3", "contact": "Au", "face": "(110)"}, "system": "monolayer TiS₃ on Au(110)", "channel": "TiS₃", "contact": "Au", "contact_structure": "fcc", "contact_face": "(110)", "method": "One unstrained sheet on a slab of the contact, relaxed in r²SCAN+rVV10 by our DFT code, with 0.1 eV of Gaussian smearing, from a structure that the learned potential PET-MAD had chosen and relaxed. The free sheet's HSE06 band edges, with spin–orbit shifts from r²SCAN in VASP, are placed by the electrostatic potential at the sheet's innermost atoms. The values are the cells' weighted mean.", "check_against_measurements": {"summary": "Against published spectra of 18 monolayers on clean conductors (such as those of Bruix et al.), hole barriers were 0.20 eV off (root mean square, and 0.64 at worst), and the change from one channel to another 0.13 eV off, while three monolayer transistors' electron barriers (Xing et al. and Liu et al.) were 0.16 to 0.63 eV under the calculated ones. The change from one contact to another is much less sure: in those spectra it was 0.23 eV off, no better than predicting no change (0.20), and in devices, mostly of thicker flakes that were calculated as one sheet, it was 0.34 eV off against 0.42, a gain that rests on one laboratory's series, with only 5 of 14 large calculated changes measured at half their size or more. One more measured contact gave no result, as its relaxation didn't settle. A later comparison, with one spectrum each of MoSSe, WSSe, PtTe₂, phosphorene, arsenene and PbI₂ (such as that of Sakano et al.), was worse: their hole barriers were 0.38 eV off (0.73 for phosphorene), and a change of channel 0.41 eV, against 0.73 for predicting none. Beyond those, only the dichalcogenides of Mo and W, PtSe₂, InSe and GaSe were compared. The other properties, the metallic compounds and most of the other contacts weren't.", "properties": {"electron barrier": {"bar": "missed, with an error of 0.23 eV in a change of contact in spectra, against 0.20 for predicting no change, though it met the bar in devices and, over all the spectra, for a change of channel", "least_change_taken_as_resolved": "0.45 eV"}, "hole barrier": {"bar": "missed, with an error of 0.23 eV in a change of contact in spectra, against 0.20 for predicting no change, though it met the bar in devices and, over all the spectra, for a change of channel", "least_change_taken_as_resolved": "0.45 eV"}}, "failed": {"a barrier's change between two contacts, against spectra": "an error in a change of 0.23 eV, against a bar of 0.40 and 0.20 for predicting no change, though it beat that against devices"}}, "limits": "This is an ideal, clean and static contact to an undoped sheet, unlike a metal that is evaporated straight onto one. The free sheet's edges are moved rigidly, which leaves out the contact's screening of the gap and the mixing of their states. Barriers read from transistors can be far lower. Only pure Fe, Co and Ni have spin, and no charge density wave is looked for, though a contact's free top layer can relax into one. The sheet can shift one thin slab's work function by up to about 0.3 eV.", "caution": "Some of these results are doubtful; see the notes after them.", "definitions": "The electron barrier is the sheet's conduction edge less the Fermi level, and the hole barrier the Fermi level less its valence edge. The spacing is between the two facing planes of atoms. The work of separation parts the two without letting either relax.", "free_sheet": {"structure": "ZrSe₃ type", "lattice_A": [3.401, 5.006], "ionisation_energy_eV": 5.817, "electron_affinity_eV": 4.702}, "values": {"electron_barrier_eV": 0.214, "hole_barrier_eV": 0.901, "work_function_of_slab_underside_eV": 5.064, "vacuum_level_change_on_adding_sheet_eV": -0.125, "rigid_work_of_separation_J_per_m2": 0.773, "spacing_between_outer_planes_A": 2.618}, "cells": [{"contact_thickness": "6 planes", "contact_strains": [-0.0031, -0.0421], "area_A2": 34.05, "weight": 0.5, "values": {"electron_barrier_eV": 0.217, "hole_barrier_eV": 0.899, "work_function_of_slab_underside_eV": 5.024, "vacuum_level_change_on_adding_sheet_eV": -0.088, "rigid_work_of_separation_J_per_m2": 0.753, "spacing_between_outer_planes_A": 2.62}, "largest_force_eV_per_A": 0.019, "structure_from_learned_potential": {"cell_A": [[0.0, 5.006, 0.0], [-6.802, 0.0, 0.0], [0.0, 0.0, 29.898]], "symbols": ["Ti", "Ti", "S", "S", "S", "S", "S", "S", "Ti", "Ti", "S", "S", "S", "S", "S", "S", "Au", "Au", "Au", "Au", "Au", "Au", "Au", "Au", "Au", "Au", "Au", "Au", "Au", "Au", "Au", "Au", "Au", "Au"], "positions_A": [[-5.025, -0.066, 21.404], [-3.33, 2.446, 18.737], [-4.927, 1.567, 17.038], [-3.329, 0.956, 22.897], [-5.104, 3.58, 17.365], [-3.324, 3.927, 22.898], [-5.028, 2.417, 20.494], [-3.326, -0.056, 19.626], [-1.626, -0.052, 21.405], [0.073, 2.446, 18.753], [-1.555, 1.314, 17.346], [0.076, 0.956, 22.895], [-1.748, 3.324, 17.028], [0.074, 3.927, 22.895], [-1.626, 2.471, 20.492], [0.074, -0.057, 19.619], [-2.287, 3.4, 14.584], [-0.003, 0.004, 14.483], [-4.52, 1.606, 14.569], [-2.282, 0.867, 13.112], [-6.804, 2.507, 13.129], [-4.518, 4.133, 13.119], [-2.267, 3.337, 11.545], [-6.802, 0.0, 11.545], [-4.535, 1.669, 11.545], [-2.267, 0.834, 10.01], [-6.802, 2.503, 10.01], [-4.535, 4.172, 10.01], [-2.267, 3.337, 8.394], [-6.802, 0.0, 8.394], [-4.535, 1.669, 8.394], [-2.267, 0.834, 7.0], [-6.802, 2.503, 7.0], [-4.535, 4.172, 7.0]]}, "structure_after_dft": {"cell_A": [[0.0, 5.006, 0.0], [-6.802, 0.0, 0.0], [0.0, 0.0, 29.898]], "symbols": ["Ti", "Ti", "S", "S", "S", "S", "S", "S", "Ti", "Ti", "S", "S", "S", "S", "S", "S", "Au", "Au", "Au", "Au", "Au", "Au", "Au", "Au", "Au", "Au", "Au", "Au", "Au", "Au", "Au", "Au", "Au", "Au"], "positions_A": [[-5.03, -0.063, 21.332], [-3.331, 2.447, 18.675], [-4.923, 1.526, 17.026], [-3.323, 0.961, 22.831], [-5.12, 3.552, 17.259], [-3.338, 3.931, 22.83], [-5.032, 2.433, 20.441], [-3.33, -0.056, 19.552], [-1.632, -0.05, 21.332], [0.071, 2.448, 18.686], [-1.537, 1.348, 17.244], [0.078, 0.962, 22.828], [-1.75, 3.372, 17.018], [0.063, 3.931, 22.829], [-1.63, 2.46, 20.44], [0.069, -0.056, 19.551], [-2.276, 3.394, 14.535], [-0.002, 0.004, 14.495], [-4.526, 1.61, 14.522], [-2.27, 0.863, 13.124], [-6.803, 2.505, 13.135], [-4.531, 4.137, 13.13], [-2.267, 3.337, 11.573], [-6.802, 0.0, 11.573], [-4.535, 1.669, 11.573], [-2.267, 0.834, 10.096], [-6.802, 2.503, 10.096], [-4.535, 4.172, 10.096], [-2.267, 3.337, 8.511], [-6.802, 0.0, 8.511], [-4.535, 1.669, 8.511], [-2.267, 0.834, 7.141], [-6.802, 2.503, 7.141], [-4.535, 4.172, 7.141]]}}, {"contact_thickness": "7 planes", "contact_strains": [-0.0031, -0.0421], "area_A2": 34.05, "weight": 0.5, "values": {"electron_barrier_eV": 0.212, "hole_barrier_eV": 0.903, "work_function_of_slab_underside_eV": 5.105, "vacuum_level_change_on_adding_sheet_eV": -0.163, "rigid_work_of_separation_J_per_m2": 0.793, "spacing_between_outer_planes_A": 2.616}, "largest_force_eV_per_A": 0.016, "structure_from_learned_potential": {"cell_A": [[0.0, 5.006, 0.0], [-6.802, 0.0, 0.0], [0.0, 0.0, 31.443]], "symbols": ["Ti", "Ti", "S", "S", "S", "S", "S", "S", "Ti", "Ti", "S", "S", "S", "S", "S", "S", "Au", "Au", "Au", "Au", "Au", "Au", "Au", "Au", "Au", "Au", "Au", "Au", "Au", "Au", "Au", "Au", "Au", "Au", "Au", "Au", "Au"], "positions_A": [[-6.22, 1.627, 22.948], [-4.518, 4.13, 20.294], [-6.149, 2.995, 18.893], [-4.519, 2.634, 24.44], [-6.328, 5.007, 18.572], [-4.521, 5.604, 24.436], [-6.218, 4.152, 22.034], [-4.518, 1.624, 21.161], [-2.817, 1.613, 22.948], [-1.118, 4.129, 20.279], [-2.715, 3.253, 18.574], [-1.121, 2.634, 24.443], [-2.888, 5.265, 18.906], [-1.117, 5.604, 24.44], [-2.817, 4.097, 22.034], [-1.116, 1.625, 21.169], [-2.255, 3.276, 16.114], [-0.018, 0.058, 16.124], [-4.538, 1.668, 16.029], [-2.254, 0.796, 14.661], [-6.819, 2.533, 14.658], [-4.538, 4.171, 14.669], [-2.267, 3.337, 13.099], [-6.802, 0.0, 13.099], [-4.535, 1.669, 13.099], [-2.267, 0.834, 11.538], [-6.802, 2.503, 11.538], [-4.535, 4.172, 11.538], [-2.267, 3.337, 10.013], [-6.802, 0.0, 10.013], [-4.535, 1.669, 10.013], [-2.267, 0.834, 8.388], [-6.802, 2.503, 8.388], [-4.535, 4.172, 8.388], [-2.267, 3.337, 7.0], [-6.802, 0.0, 7.0], [-4.535, 1.669, 7.0]]}, "structure_after_dft": {"cell_A": [[0.0, 5.006, 0.0], [-6.802, 0.0, 0.0], [0.0, 0.0, 31.443]], "symbols": ["Ti", "Ti", "S", "S", "S", "S", "S", "S", "Ti", "Ti", "S", "S", "S", "S", "S", "S", "Au", "Au", "Au", "Au", "Au", "Au", "Au", "Au", "Au", "Au", "Au", "Au", "Au", "Au", "Au", "Au", "Au", "Au", "Au", "Au", "Au"], "positions_A": [[-6.219, 1.634, 22.862], [-4.517, 4.132, 20.218], [-6.136, 3.028, 18.792], [-4.51, 2.644, 24.358], [-6.322, 5.051, 18.536], [-4.524, 5.614, 24.357], [-6.218, 4.15, 21.968], [-4.518, 1.628, 21.081], [-2.815, 1.619, 22.862], [-1.116, 4.132, 20.205], [-2.716, 3.215, 18.538], [-1.108, 2.644, 24.36], [-2.897, 5.238, 18.8], [-1.124, 5.613, 24.358], [-2.816, 4.11, 21.968], [-1.116, 1.628, 21.082], [-2.251, 3.267, 16.06], [-0.022, 0.06, 16.067], [-4.538, 1.666, 16.026], [-2.268, 0.798, 14.646], [-6.804, 2.531, 14.644], [-4.537, 4.17, 14.663], [-2.267, 3.337, 13.116], [-6.802, 0.0, 13.116], [-4.535, 1.669, 13.116], [-2.267, 0.834, 11.593], [-6.802, 2.503, 11.593], [-4.535, 4.172, 11.593], [-2.267, 3.337, 10.113], [-6.802, 0.0, 10.113], [-4.535, 1.669, 10.113], [-2.267, 0.834, 8.528], [-6.802, 2.503, 8.528], [-4.535, 4.172, 8.528], [-2.267, 3.337, 7.159], [-6.802, 0.0, 7.159], [-4.535, 1.669, 7.159]]}}], "notes_on_the_results": {"notes": ["in the slab's own method the sheet's conduction edge lies at −0.16 eV from the Fermi level, so with 0.1 eV of smearing electrons enter that band and hold the Fermi level there; the electron barrier uses HSE06's edge with its spin–orbit shift, which lies at +0.37 eV from that one", "some of the sheet's atoms lie about a bond's length from the contact's, so mixed states may lie in its gap"]}, "run_times": ["starting structure from the learned potential PET-MAD, 2 runs (34 to 37 atoms): 24 s each on 16 vCPUs (AMD EPYC, Intel Xeon).", "r²SCAN+rVV10 relaxation in our DFT code, 2 runs (34 to 37 atoms): 91 to 102 s each on 16 vCPUs (AMD EPYC).", "r²SCAN+rVV10 single point in our DFT code, 2 runs (34 to 37 atoms): 88 to 195 s each on 16 vCPUs (AMD EPYC, Intel Xeon).", "r²SCAN+rVV10 single points on the whole and its two parts in our DFT code, 2 runs (34 to 37 atoms): 65 to 71 s each on 16 vCPUs (AMD EPYC)."]}